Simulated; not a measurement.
{"formula": "Rb2TiF6", "space_group": "Fm-3m", "property": "band gap under pressure", "method": {"name": "r²SCAN, from cells of slightly less and more volume with the shape and atoms relaxed, at 0 K", "program": "dft", "known_error": "In our tests of r²SCAN on nine mostly stiff crystals without moments, the gap's dE/d ln V was on average 1.0 eV from the measured one and its dE/dP 7 meV per GPa, though a soft crystal's error per GPa can be many times that."}, "notes": ["The remaining notes are on the crystal's structure and ground state.", "The gap of a halide in r²SCAN is typically 25 to 35% too narrow, by our tests."], "caution": "Some of these results are doubtful; see the notes after them.", "values": {"gap_slope_with_pressure_meV_per_GPa": 4.5, "gap_slope_with_log_volume_eV": -0.09, "least_direct_gap_slope_with_log_volume_eV": -0.12, "hydrostatic_bulk_modulus_GPa": 19.4}, "structure": {"cell": {"a": 8.574}, "sites": [["Rb", "8c", 0.25, 0.25, 0.25], ["Ti", "4a", 0, 0, 0], ["F", "24e", 0.2182, 0, 0]], "relaxed_in": "r²SCAN", "starting_structure": "a calculated one from the Materials Cloud three-dimensional crystals database, as copied in the data set Massive Atomic Diversity"}, "ground_state": {"method": "r²SCAN", "program": "dft", "energy_above_hull_meV_per_atom": 19, "band_gap_eV": 5.65, "magnetic_order": "none"}, "notes_on_the_results": {"notes": ["With 2% less and more volume (steps of 0.02 in ln V), and the shape and atoms relaxed, the pressure changes by +0.40 and −0.37 GPa, which is a bulk modulus of 19.4 GPa.", "The r²SCAN gap changes by +1 meV when squeezed and by −3 meV when stretched, so dE/d ln V is −0.09 eV and dE/dP is 4.5 meV per GPa. The two sides differ, so that slope is rough.", "The least direct gap changes by +2 meV when squeezed and by −3 meV when stretched, so its dE/d ln V is −0.12 eV and its dE/dP is 6.1 meV per GPa.", "A slope of under 1 eV in the volume is within the method's error, so even its sign is unsure.", "The remaining notes are on the crystal's structure and ground state.", "The crystal lies 19 meV per atom above another structure of this formula, one built by analogy with a form of Rb₂HfF₆, in space group P-3m1."]}, "run_times": {"this_property": ["r²SCAN relaxation in a fixed cell, 3 runs (9 atoms, 6×6×6 k-mesh): from 8 s (1 step) to 12 s (3 steps) on 4 vCPUs (AMD EPYC), summing to 29 s.", "r²SCAN single point with band energies, 3 runs (9 atoms, 4×4×4 k-mesh, bands at 22 k-points): 5 to 6 s each on 4 vCPUs (AMD EPYC), summing to 17 s.", "Together these used 3.1 vCPU-minutes."]}}